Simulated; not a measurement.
{"formula": "W7MoSe16", "space_group": "P-6m2", "property": "electric field gradients and quadrupole couplings", "method": {"name": "r²SCAN+rVV10", "program": "dft", "known_error": "In our tests on 74 crystals, 83 quadrupole couplings of various elements lay typically 10% from the measured ones, and within 25% four times in five, though small ones can be far off."}, "notes": ["The gradients are for atoms at rest. Vzz is the tensor's principal value of largest size. A coupling is the size of eQVzz/h, for the isotope's tabulated quadrupole moment Q (Stone, IAEA, INDC(NDS)-0833, 2021). A site's number counts its element's sites in the structure's order.", "Spin–orbit coupling is left out, which can move the gradients at and beside W. In our tests it moved some heavy elements' by next to nothing, and Bi's in Bi₂Se₃ by over half.", "We haven't compared a gradient at W1, W2 and W3 with measurement, so the known error doesn't cover it."], "caution": "The crystal's structure or ground state is in some doubt; see the notes after the results.", "values": {"sites": {"W1": {"Vzz_1e21_V_per_m2": -17.4, "asymmetry": 0.0}, "W2": {"Vzz_1e21_V_per_m2": -17.4, "asymmetry": 0.0}, "W3": {"Vzz_1e21_V_per_m2": -17.9, "asymmetry": 0.07}, "Mo": {"Vzz_1e21_V_per_m2": -6.54, "asymmetry": 0.0, "Vzz_axis": "along c", "isotope": "95Mo", "quadrupole_coupling_size_MHz": 3.48, "highest_NQR_line_MHz": 1.04}, "Se1": {"Vzz_1e21_V_per_m2": -8.89, "asymmetry": 0.0}, "Se2": {"Vzz_1e21_V_per_m2": -8.45, "asymmetry": 0.0}, "Se3": {"Vzz_1e21_V_per_m2": -8.96, "asymmetry": 0.19}, "Se4": {"Vzz_1e21_V_per_m2": -8.45, "asymmetry": 0.0}}}, "structure": {"cell": {"a": 6.602, "c": 13.143}, "sites": [["W", "1a", 0, 0, 0], ["W", "3j", 0.5, 0.5, 0], ["W", "3k", 0.8327, 0.1673, 0.5], ["Mo", "1d", "1/3", "2/3", 0.5], ["Se", "2g", 0, 0, 0.3737], ["Se", "2h", "1/3", "2/3", 0.1267], ["Se", "6n", 0.5001, 0.4999, 0.3734], ["Se", "6n", 0.8333, 0.1667, 0.1267]], "relaxed_in": "r²SCAN+rVV10", "starting_structure": "an ordered model of a disordered alloy, made by putting other elements into a structure from the Materials Project or the Crystallography Open Database and relaxing it with the learned potential PET-OMat"}, "ground_state": {"method": "r²SCAN+rVV10", "program": "dft", "energy_above_hull_meV_per_atom": 0, "magnetic_order": "none"}, "notes_on_the_results": {"notes": ["By Löwdin's projections, Mo's d orbitals hold 5.27 electrons, and dxy + dx²−y² − (dxz + dyz)/2 − dz² is +0.02, with z along the axis of Vzz. These counts move charge from anions to cations, so they compare only between sites with like neighbours, and to about 0.03 electron. A positive imbalance makes Vzz more positive, but uneven p orbitals, which aren't counted, often outweigh it.", "The remaining notes are on the crystal's structure and ground state.", "At its size, the gap in r²SCAN+rVV10 is typically 20 to 40% too narrow, by our tests, and can be under half the real one."]}, "run_times": {"this_property": ["r²SCAN+rVV10 single point with electric field gradients (24 atoms, 108 k-points): 21 s on 16 vCPUs (AMD EPYC).", "r²SCAN+rVV10 single point (24 atoms, 108 k-points): 23 s on 16 vCPUs (AMD EPYC).", "Together these used 12 vCPU-minutes."]}}